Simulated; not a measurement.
{"formula": "CsGdMo2O8", "space_group": "P2/c", "property": "lattice thermal conductivity", "of": {"temperature_K": 600}, "method": {"name": "the phonons' Boltzmann equation with three-phonon, four-phonon and isotope scattering but none by spins, and wave-like tunnelling between branches, on forces from r²SCAN", "program": "The DFT code, phono3py 4.13 and FourPhonon 1.3, with our own scripts for the force constants", "known_error": "In our test of r²SCAN near 300 K on 7 crystals with such strongly damped phonons, it was typically a factor of 1.4 from the measured value, and mostly too low. None of those was a metal or a magnet, or held hydrogen."}, "notes": ["The crystal is taken as perfectly ordered, and any mixing of its elements on one kind of site, as in a solid solution, would usually lower the conductivity, and greatly if their masses differ widely.", "The conductivity is a mean over directions, for the perfect lattice as it is at 0 K, whether or not that survives to this temperature.", "The force constants were fitted to the forces in 70 randomly displaced supercells, with Born charges found by perturbation theory with PBEsol+U, on the crystal as relaxed in that, with a U of 4.38 eV on Mo.", "The forces are those of the antiferromagnetic state that was calculated, at 0 K. Heat that the spins carry is left out, and so is their scattering of phonons. That scattering would lower the lattice's part, above all where the spins are disordered. In our test at 300 K, MnF₂, MnO and MnTe, and NiO and Fe₂O₃ with a U, came out at 0.7 to 1.4 times their measured conductivities, but Cr₂O₃ at 3.4 times.", "The strongest bonds set the cubic forces' share, which says little of a loosely held atom.", "The carriers' medians are weighted by the heat that each mode carries, and that of the free path needn't be the product of the other two. These medians follow whichever modes still carry the heat, so more scattering can raise them.", "The carriers' speed along a direction is only its part that way, and the figures that name no direction are of the mean.", "Branches are counted from the lowest at each wavevector.", "The phonons' mesh has 225 wavevectors, and a listed mode's share of the heat is that of all its equivalent wavevectors together. The modes nearest Γ also stand for the longer waves that the mesh misses, so their shares, and those of the lowest frequencies, depend on the mesh. The four-phonon rates are sampled at random, so the lifetime and share of a mode that is scattered mostly that way can be far off.", "Tunnelling between branches is in the conductivity, and is left out of the shares of the heat and of the medians.", "The heat capacity and the diffusivity too are the vibrations' alone.", "Wavevectors q are in the reciprocal axes of the conventional cell.", "The remaining notes are on the crystal's structure and ground state.", "In a wide-gap oxide of Ti, V, Nb, Ta, Mo or W, the gap in r²SCAN is typically 0 to 15% below the measured edge of absorption, by our tests.", "r²SCAN can choose the wrong magnetic order, or give one to a crystal that really has none."], "caution": "Some of these results are doubtful; see the notes after them.", "values": {"conductivity_W_per_m_K": 0.82, "conductivity_by_axis_W_per_m_K": {"a": 0.5, "b": 0.85, "c": 1.1}, "isotopically_pure_conductivity_W_per_m_K": 0.83, "conductivity_in_100_nm_grains_W_per_m_K": 0.81, "conductivity_by_axis_within_one_100_nm_grain_W_per_m_K": {"a": 0.49, "b": 0.84, "c": 1.1}, "frequency_below_which_heat_is_carried_in_100_nm_grains_cm-1": {"50%": 90, "90%": 807}, "percent_of_heat_by_the_lowest_three_branches_in_100_nm_grains": 33, "lattice_thermal_diffusivity_mm2_per_s": 0.36, "isochoric_heat_capacity_MJ_per_m3_K": 2.3, "heat_carriers": {"median_free_path_nm": 0.93, "median_speed_km_per_s": 1.6, "median_lifetime_ps": 0.6, "percent_of_heat_capacity_that_carries_half_the_heat": 6.8}, "heat_carriers_along_the_best_direction": {"median_speed_km_per_s": 1.4, "median_lifetime_ps": 0.42, "percent_of_heat_capacity_that_carries_half_the_heat": 5.4}, "heat_carriers_along_the_worst_direction": {"median_speed_km_per_s": 0.96, "median_lifetime_ps": 1.3, "percent_of_heat_capacity_that_carries_half_the_heat": 0.74}, "frequency_below_which_heat_is_carried_cm-1": {"50%": 83, "90%": 805}, "percent_of_heat_by_frequency_cm-1": {"0 to 100": 52, "100 to 200": 14, "200 to 300": 9, "300 to 400": 7, "400 to 500": 2, "500 to 600": 0, "600 to 700": 0, "700 to 800": 6, "800 to 900": 8, "over 900": 3}, "percent_of_heat_by_branch": {"1": 10, "2": 12, "3": 12, "4": 3, "5": 2, "6": 2, "7 to 72": 58}, "modes_that_carry_the_most_heat": [{"branch": 3, "at": "q = (0, 1/9, 0)", "equivalent_wavevectors": 2, "frequency_cm-1": 32, "speed_km_per_s": 3.9, "lifetime_ps": 5.3, "percent_of_heat": 3.4}, {"branch": 3, "at": "q = (0, 0, 1/5)", "equivalent_wavevectors": 2, "frequency_cm-1": 28, "speed_km_per_s": 3.3, "lifetime_ps": 3.7, "percent_of_heat": 2.0}, {"branch": 2, "at": "q = (0, 1/9, 1/5)", "equivalent_wavevectors": 4, "frequency_cm-1": 23, "speed_km_per_s": 1.9, "lifetime_ps": 6.8, "percent_of_heat": 2.0}, {"branch": 3, "at": "q = (1/5, 0, 0)", "equivalent_wavevectors": 2, "frequency_cm-1": 21, "speed_km_per_s": 2.9, "lifetime_ps": 5.3, "percent_of_heat": 1.8}, {"branch": 3, "at": "q = (1/5, 1/9, 0)", "equivalent_wavevectors": 4, "frequency_cm-1": 34, "speed_km_per_s": 2.8, "lifetime_ps": 2.1, "percent_of_heat": 1.2}, {"branch": 2, "at": "q = (1/5, 1/9, 0)", "equivalent_wavevectors": 4, "frequency_cm-1": 18, "speed_km_per_s": 1.7, "lifetime_ps": 4.4, "percent_of_heat": 0.9}, {"branch": 2, "at": "q = (1/5, 1/9, −1/5)", "equivalent_wavevectors": 4, "frequency_cm-1": 24, "speed_km_per_s": 2.0, "lifetime_ps": 2.9, "percent_of_heat": 0.9}, {"branch": 1, "at": "q = (0, 1/9, 1/5)", "equivalent_wavevectors": 4, "frequency_cm-1": 16, "speed_km_per_s": 2.0, "lifetime_ps": 2.6, "percent_of_heat": 0.8}], "heat_capacity_weighted_anharmonic_linewidth_percent_of_frequency": 7.7, "cubic_forces_at_classical_thermal_displacements_percent_of_harmonic": 20, "four_phonon_percent_of_heat_carrying_phonons_scattering": 23, "tunnelling_percent_of_conductivity": 52}, "structure": {"cell": {"a": 9.663, "b": 5.067, "c": 8.094, "beta": 92.84}, "sites": [["Cs", "2e", 0, 0.0563, 0.25], ["Gd", "2f", 0.5, 0.9986, 0.25], ["Mo", "4g", 0.3044, 0.4792, 0.4881], ["O", "4g", 0.1409, 0.3851, 0.9762], ["O", "4g", 0.3134, 0.2656, 0.6625], ["O", "4g", 0.3138, 0.2624, 0.3162], ["O", "4g", 0.4324, 0.2528, 0.9961]], "relaxed_in": "r²SCAN", "starting_structure": "a calculated one from the Materials Project"}, "ground_state": {"method": "r²SCAN", "program": "dft", "energy_above_hull_meV_per_atom": 0, "magnetic_order": "antiferromagnetic", "kind_of_order_is_decided_in_this_method": false}, "notes_on_the_results": {"notes": ["The conductivity would be 19% higher without four-phonon scattering, and 1% lower in the relaxation-time approximation.", "Our own correction for the longest sound waves, which phono3py's mesh samples poorly, gives 4% of the conductivity.", "The grains' walls are taken to scatter every phonon. The conductivity in grains includes 0.43 W/(m K) of tunnelling, which was calculated again with the walls' scattering added to the modes' widths. The values by axis within one grain include tunnelling.", "Tunnelling isn't calculated again for the mean values without four-phonon scattering and with one isotope of each element, but is held at 0.43 W/(m K).", "By the fitted force constants, the lowest optical mode at Γ is 35 cm⁻¹, moving the atoms mostly along b, with 96% of its kinetic energy on Cs; and the lowest mode of the waves that double the cell, at q = (1/2, 0, 0), is 6 cm⁻¹, moving the atoms mostly along c, with 32% of its kinetic energy on Mo, 27% on Gd, 21% on O and 20% on Cs. Under 40 cm⁻¹ the fit can be off by tens of cm⁻¹, and can hide a weak instability. A mode can be low because its atoms are heavy, so these shares needn't show which atom is held most loosely.", "At 600 K its phonons are strongly damped. Heat then also shifts their frequencies, which is left out, and can change the value by a third or more.", "In its harmonic spectrum, by frozen waves, a mode at Γ or on the zone's boundary is too soft, beside the calculation's noise, to be sure of its frequency or that it's real.", "The remaining notes are on the crystal's structure and ground state.", "Learned potentials relaxed some other structures of this formula and put them higher, and DFT didn't calculate them, so one may still be lower.", "The magnetic order is undecided, since the lowest states are too close to rank with confidence."]}, "run_times": {"this_property": ["Drawing of randomly displaced supercells: 3 s on 4 vCPUs (AMD EPYC).", "r²SCAN single point, 74 runs (spin-polarised): from 19 s (72 atoms, 3 k-points) to 84 s (120 atoms, 6 k-points) on 16 vCPUs (AMD EPYC), summing to 49 min.", "PBEsol+U single point (24 atoms, 24 k-points, spin-polarised): 26 s on 4 vCPUs (AMD EPYC).", "PBEsol+U single point (24 atoms, 96 k-points, spin-polarised): 28 s on 16 vCPUs (AMD EPYC).", "PBEsol+U relaxation (24 atoms, 24 k-points, spin-polarised, 8 steps): 31 s on 16 vCPUs (AMD EPYC).", "PBEsol+U single point with band energies, 2 runs (24 atoms, 96 k-points, spin-polarised): 38 s (bands at 25 k-points) and 67 s (bands at 69 k-points) on 16 vCPUs (AMD EPYC).", "PBEsol+U DFPT permittivity and Born charges with their ground state (24 atoms, 24 k-points, further k-points of its own for the field's response, spin-polarised): 63 s on 16 vCPUs (AMD EPYC).", "phono3py and FourPhonon, phonon Boltzmann transport with three-phonon scattering and randomly sampled four-phonon processes, after a fit of force constants to given forces (24 atoms, 225 three-phonon q-points): 6.3 min on 16 vCPUs (AMD EPYC).", "Together these used 16 vCPU-hours."]}}